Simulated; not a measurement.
{"formula": "U2RuC2", "space_group": "I4/mmm", "property": "plasma frequency and Fermi velocity", "method": {"name": "r²SCAN", "program": "The DFT code and BoltzTraP2 26.3.1", "known_error": "In our tests on 28 metals, its plasma frequencies missed the measured ones by 13% in the median and were mostly too high, most of all in the magnets Fe and FeSn, at 1.7 and 2.6 times the measured."}, "notes": ["BoltzTraP2 interpolated the bands from 330 irreducible k-points. The sums over the Fermi surface are at 300 K, without spin–orbit coupling. The plasma frequency is Drude's, unscreened. All electrons are taken to have one mean free path λ, which isn't calculated. Correlations that make electrons heavier are left out.", "In reality an actinide's 5f bands are much changed by spin–orbit coupling and by correlation, which are left out, so these figures are only a rough guide wherever those bands reach the Fermi level.", "These are the figures of the magnetic order that is given, and can change much with that order.", "The remaining notes are on the crystal's structure and ground state.", "A partly filled 5f shell has several states in r²SCAN, and a calculation can end in one that is up to 0.1 eV per atom above the lowest, with another gap and another ranking of the magnetic orders. In our tests, r²SCAN's volumes for metals with moments on uranium ran from 4% too small to 7% too large. In our tests against measurement, r²SCAN bound uranium's carbides too weakly, by 0.05 to 0.3 eV per atom, and most where they have least carbon.", "DFT can miss strong correlation in the 5f bands of uranium, so the real states at the Fermi level may be quite different.", "r²SCAN can give a metal moments that are too large, or that the real one lacks, and can choose the wrong order."], "caution": "The crystal's structure or ground state is in some doubt; see the notes after the results.", "structure": {"cell": {"a": 3.429, "c": 12.67}, "sites": [["U", "4e", 0, 0, 0.3551], ["Ru", "2a", 0, 0, 0], ["C", "4e", 0, 0, 0.1713]], "relaxed_in": "r²SCAN", "starting_structure": "a calculated one from the Materials Project"}, "values": {"plasma_frequency_eV": 2.95, "rms_fermi_velocity_1e5_m_per_s": 3.58, "resistivity_times_mean_free_path_1e-16_ohm_m2": 22.3, "lowest_plasma_frequency_eV": 0.65, "highest_plasma_frequency_eV": 3.58, "resistivity_times_mean_free_path_along_best_axis_1e-16_ohm_m2": 15.2, "resistivity_times_mean_free_path_along_worst_axis_1e-16_ohm_m2": 351}, "ground_state": {"method": "r²SCAN", "program": "dft", "energy_above_hull_meV_per_atom": 0, "magnetic_order": "antiferromagnetic"}, "notes_on_the_results": {"notes": ["The plasma frequency is 3.58 eV in the ab plane and 0.65 along c, with a root mean square of 2.95. On their own k-mesh, these sums have 0.39 states per eV and atom at the Fermi level.", "The resistivity times λ is 15.2 × 10⁻¹⁶ Ω m² in the ab plane and 351 along c, with a harmonic mean of 22.3.", "The remaining notes are on the crystal's structure and ground state.", "The ground state's moments on uranium are the spins alone, without the orbital moments that spin–orbit coupling brings. The real moments on uranium, and their order, may be quite different, and in many such metals they vanish."]}, "run_times": {"this_property": ["r²SCAN single point with band energies, 5 runs (10 atoms, 576 k-points, spin-polarised): from 40 s (bands at 63 k-points) to 51 s (bands at 156 k-points) on 16 vCPUs (AMD EPYC), summing to 4.0 min.", "BoltzTraP2, band interpolation and Boltzmann transport, 3 runs (10 atoms, 26 bands): from 9 s (63 irreducible k-points) to 13 s (330 irreducible k-points) on 4 vCPUs (AMD EPYC), summing to 32 s.", "Together these used 66 vCPU-minutes."]}}